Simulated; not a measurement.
{"formula": "Pd2PtZn8", "space_group": "C2/m", "property": "Bader charges", "method": {"name": "r²SCAN, with Bader's analysis of the density", "program": "our DFT code", "known_error": "In our tests on over 100 crystals, our DFT code's and VASP's mean charges of an element differed by 0.01 e in the median, and by about 0.3 e at most, in perchlorates, where our DFT code's match a calculation with all the electrons."}, "notes": ["Sites are numbered by element in the order of the structure's list, and are given only where an element's atoms differ by 0.05 e or more.", "A Bader charge is not an oxidation state: in a salt it's usually smaller, and in an alloy it also counts how the atoms share the space.", "Our own script averages the atoms' charges, and gives any maximum of the density on a bond between two like atoms of a non-metal or metalloid to those atoms.", "Electrons between the atoms, as in an electride, count as an atom's unless the density has a maximum there.", "The values leave out spin–orbit coupling."], "structure": {"cell": {"a": 14.518, "b": 4.398, "c": 4.864, "beta": 94.88}, "sites": [["Pd", "4i", 0.3531, 0, 0.2014], ["Pt", "2a", 0, 0, 0], ["Zn", "4i", 0.0869, 0, 0.5466], ["Zn", "4i", 0.176, 0, 0.0879], ["Zn", "4i", 0.268, 0, 0.6505], ["Zn", "4i", 0.4535, 0, 0.7376]], "relaxed_in": "r²SCAN", "starting_structure": "a calculated one from the Alexandria database"}, "values": {"mean_charges_e": {"Pd": -0.62, "Pt": -1.06, "Zn": 0.29}, "charges_of_unlike_sites_e": {"Zn1": 0.29, "Zn2": 0.33, "Zn3": 0.18, "Zn4": 0.36}, "mean_basin_volumes_Å3": {"Pd": 17.6, "Pt": 19.9, "Zn": 12.4}}, "ground_state": {"method": "r²SCAN", "program": "our DFT code", "energy_above_hull_meV_per_atom": 57, "magnetic_order": "none"}, "run_times": {"this_property": ["Our DFT code, r²SCAN single point with Bader charges (11 atoms, 648 k-points): 23 s on 16 vCPUs (AMD EPYC)."]}}